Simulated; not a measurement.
{"formula": "CsAgMn2I8", "space_group": "R-3", "property": "Bader charges", "method": {"name": "r²SCAN+U+rVV10 (U = 1.7 eV on Mn), with Bader's analysis of the density", "program": "our DFT code", "known_error": "In our tests on over 100 crystals, our DFT code's and VASP's mean charges of an element differed by 0.01 e in the median, and by about 0.3 e at most, in perchlorates, where our DFT code's match a calculation with all the electrons."}, "notes": ["Sites are numbered by element in the order of the structure's list, and are given only where an element's atoms differ by 0.05 e or more.", "A Bader charge is not an oxidation state: in a salt it's usually smaller, and in an alloy it also counts how the atoms share the space.", "Our own script averages the atoms' charges, and gives any maximum of the density on a bond between two like atoms of a non-metal or metalloid to those atoms.", "Electrons between the atoms, as in an electride, count as an atom's unless the density has a maximum there.", "The values leave out spin–orbit coupling.", "The remaining notes are on the crystal's structure and ground state.", "r²SCAN+U+rVV10 can choose the wrong magnetic order, or give one to a crystal that really has none."], "caution": "The crystal's structure or ground state is in some doubt; see the notes after the results.", "values": {"mean_charges_e": {"Cs": 0.84, "Ag": 0.46, "Mn": 1.14, "I": -0.45}, "charges_of_unlike_sites_e": {"I1": -0.53, "I2": -0.42}, "mean_basin_volumes_Å3": {"Cs": 41.2, "Ag": 19.1, "Mn": 15.8, "I": 46.3}}, "structure": {"cell": {"a": 7.189, "c": 31.008}, "sites": [["Cs", "3a", 0, 0, 0], ["Ag", "3b", 0, 0, 0.5], ["Mn", "6c", 0, 0, 0.2465], ["I", "6c", 0, 0, 0.3322], ["I", "18f", 0.0284, 0.3416, 0.5554]], "relaxed_in": "r²SCAN+U+rVV10 (U = 1.7 eV on Mn)", "starting_structure": "a calculated one from the Alexandria database"}, "ground_state": {"method": "r²SCAN+U+rVV10", "program": "our DFT code", "energy_above_hull_meV_per_atom": 106, "magnetic_order": "ferromagnetic"}, "notes_on_the_results": {"notes": ["The remaining notes are on the crystal's structure and ground state.", "The Mn ions lie on a symmetry axis and, by a rough count from the net moment, may have their d level partly filled. Uniform strains that split it led to no clearly lower state, but no run started from a Jahn–Teller distortion that alternates from ion to ion. So r²SCAN+U+rVV10 could have missed a gap that needs such a distortion, or an order of the orbitals or charges.", "The crystal comes out as a metal with its U, which suits insulators: a U favours moments, and an order of charges or orbitals that would open a gap can be missed."]}, "run_times": {"this_property": ["Our DFT code, r²SCAN+U+rVV10 single point with Bader charges (12 atoms, 196 k-points, spin-polarised): 75 s on 16 vCPUs (Intel Xeon)."]}}